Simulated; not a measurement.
{"formula": "Ca2Pd4P3", "space_group": "I-4m2", "property": "optical response and colour of a metal", "method": {"name": "r²SCAN", "program": "dft", "known_error": "In our tests on 21 metals, its reflectance near 633 nm missed the measured one by 4 percentage points in the median, but by 19 to 28 in copper, TiN and AuAl₂, and in an earlier test by 38 in VN."}, "notes": ["The spectrum is that of independent particles, without local fields or spin–orbit coupling. The free electrons' damping isn't calculated, but taken as 0.1 eV. The transitions between bands are smeared by 0.1 eV, and their lifetimes, which would smooth peaks and dips, are left out.", "A reflectance is a flat surface's at normal incidence, and the colour is that of its mirror reflection in daylight. They and ε are means over polarisations. The film is free-standing and has that mean ε, and the sunlight is AM1.5G. The sphere is far smaller than the wavelength, and a value for a range is a mean over photon energy.", "The lowest plasmon is taken as the first energy at which ε₁ rises through zero with an ε₂ under 2, or under 5 if that zero is sharp. The strongest peak of energy loss can lie far higher. Over 8 eV ε₁ often grazes zero, so the plasmon can be many eV wide, and another zero could have counted. Its energy hasn't been tested against measurement."], "values": {"unscreened_plasma_energy_of_free_electrons_eV": 3.35, "least_unscreened_plasma_energy_over_polarisations_eV": 2.14, "polarisation_of_plasmon_and_onset": "across c", "lowest_plasmon_eV": 14.06, "interband_onset_eV": null, "reflectance_percent": {"450 nm": 38, "550 nm": 43, "633 nm": 50, "650 nm": 50}, "permittivity_at_633_nm": {"ε1": -0.92, "ε2": 15}, "interband_ε2": {"0.5 eV": 30, "0.75 eV": 22, "1 eV": 30, "1.25 eV": 19, "1.5 eV": 17, "2 eV": 14, "3 eV": 9.8, "5 eV": 5.0}, "plasmonic_quality_−ε1/ε2_at_633_nm": 0.06, "colour_CIELAB": {"L*": 72, "a*": 3, "b*": 6, "C*": 7}, "sunlight_absorbed_by_an_opaque_piece_percent": 49, "daylight_through_a_10_nm_film_percent": 36, "width_of_hyperbolic_range_eV": 0.0, "absorption_of_a_small_sphere_in_water_um2_per_um3": {"400 to 700 nm": 21, "700 to 1350 nm": 7.4}, "mean_interband_ε2_from_800_to_2500_nm": 23}, "structure": {"cell": {"a": 4.125, "c": 18.949}, "sites": [["Ca", "4e", 0, 0, 0.1282], ["Pd", "4e", 0, 0, 0.303], ["Pd", "4f", 0, 0.5, 0.4993], ["P", "2c", 0, 0.5, 0.25], ["P", "4e", 0, 0, 0.4263]], "relaxed_in": "r²SCAN", "starting_structure": "a calculated one, made by putting other elements into a structure from the Materials Project or the Crystallography Open Database and relaxing it with the learned potential PET-OMat"}, "ground_state": {"method": "r²SCAN", "program": "dft", "energy_above_hull_meV_per_atom": 0, "magnetic_order": "none"}, "notes_on_the_results": {"notes": ["The DFT code found the electrons' ground state again for the spectrum, with its own PAW datasets, at the structure that an earlier build had relaxed. The spectrum's ε₁ includes, at each photon energy, the part from the empty bands above those that are summed, and from the atoms' cores where their datasets allow that.", "The free electrons' plasma energy is 3.35 eV (3.8 across c and 2.1 along c). The plasmon is given for light polarised across c, where the crystal conducts best. That polarisation's ε₁ first rises through zero at 2.10 eV, but with an ε₂ of 8.4 that is too damped to count as a plasmon. The lowest zero that is sharp, or has little loss, is the plasmon at 14.06 eV.", "Up to 8 eV, the mean ε₂ of the transitions between bands has local peaks of 30 at 1.0 eV, 7.9 at 4.3 eV and 5.4 at 6.8 eV. For light polarised across c, the ε₂ of the transitions between bands is already over 1 at 0.3 eV, the lowest energy that is looked at, so no onset is given. A clear window, in which it stays under 1 just above the plasmon, is looked for only where the plasmon lies under 5 eV.", "At 633 nm, by axis, ε is −1.7 + 9.7i across c and 0.68 + 26i along c. Depending on the polarisation, it reflects 46% across c and 57% along c, a contrast of 12 points by the unrounded values.", "Between 0.5 and 5 eV, a small sphere of it in water absorbs with its most prominent peak at 3.84 eV, where its cross-section for each volume is 49 μm² per μm³ and ε is −0.76 + 5.7i for the polarisation that absorbs most. By 5 eV that cross-section has risen further, to 63. The sphere's plasmon needs ε₁ near −3.5 and a small ε₂.", "From 0.33 eV to 1.97 eV, ε₁ is negative for one polarisation and positive for another, and that is the widest of several such stretches. But to count as hyperbolic it has to be larger in size than ε₂ in both, and no such range is 0.05 eV wide. Within that stretch it comes nearest at 0.51 eV, where ε is −44 + 49i across c and 13 + 14i along c.", "ε₁ only grazes zero at the plasmon of 14.06 eV, so a small change in ε₁ would remove that crossing. At energies just above the plasmon it stays under 0.02, and it turns negative again at 14.20 eV. Its widest positive stretch after that is from 14.97 eV to the spectrum's end, at 24.00 eV."]}, "run_times": {"this_property": ["r²SCAN single point with independent-particle optics (9 atoms, 512 k-points, 80 empty bands, k·p interpolation between the k-points): 2.4 min on 16 vCPUs (Intel Xeon)."]}}